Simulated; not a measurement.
{"formula": "MnFe4B2P", "space_group": "I4/mcm", "property": "magnetocrystalline anisotropy and orbital moments", "method": {"name": "r²SCAN with spin–orbit coupling, in the projected form, by second variation, summed by tetrahedra, without the spins' canting", "program": "dft", "known_error": "On 20 ferromagnetic metals in our tests, given their measured structures and orders, it had the measured easy direction for 16 and the anisotropy constant within a factor of two for 10, but another order can reverse its sign. r²SCAN has no unique form for spins that can tilt. On 60 random magnets with small cells, in the DFT code but with smearing, older PAW data and coarser k-meshes, the spin–orbit part in its multicollinear form, which we trust less, differed from the projected form's by a median of 21%, and had the other sign for 6."}, "notes": ["The anisotropy is for 0 K, and includes the dipolar energy. We haven't tested the orbital moments against measurements.", "The remaining notes are on the crystal's structure and ground state.", "r²SCAN puts the magnetic metals Cr, Fe and Co too low in energy beside many of their compounds, so one that has been made can seem unstable, most of all where that element is among its competing phases.", "r²SCAN can give a metal moments that are too large, or that the real one lacks, and can choose the wrong order."], "values": {"anisotropy_constant_MJ_per_m3": -0.45, "anisotropy_energy_meV_per_magnetic_atom": -0.044, "easy_plane_at_right_angles_to": "c", "direction_is_clear_of_the_k_point_error": true, "field_that_turns_it_out_of_the_plane_T": 0.68, "spin_magnetisation_T": 1.68, "orbital_moments_μB": {"spins along c": {"Mn": 0.02, "Fe": 0.043, "B": -0.001, "P": -0.003}, "spins along a": {"Mn": 0.015, "Fe": 0.039, "B": -0.002, "P": -0.001}}}, "measured": ["Measured on Fe4MnPB2 (alloy, tetragonal Cr5B3 type, I4/mcm): saturation moment per atom 0.9387 μB (5 K, SQUID magnetometry)."], "structure": {"cell": {"a": 5.516, "c": 10.255}, "sites": [["Mn", "4c", 0, 0, 0], ["Fe", "16l", 0.1686, 0.6686, 0.1407], ["B", "8h", 0.3829, 0.8829, 0], ["P", "4a", 0, 0, 0.25]], "relaxed_in": "r²SCAN", "starting_structure": "a calculated one from the Materials Project"}, "ground_state": {"method": "r²SCAN", "program": "dft", "energy_above_hull_meV_per_atom": 38, "magnetic_order": "ferromagnetic"}, "notes_on_the_results": {"notes": ["Spin–orbit coupling is added to the collinear state by second variation. In r²SCAN the spin moments within atomic spheres are Mn 2.71, Fe 2.20, B −0.10, P −0.07 μB. The magnetic atoms are taken to be those of Mn and Fe.", "The spins lie in the plane at right angles to c. Along c they cost 0.044 meV per magnetic atom more, so K = −0.45 MJ/m³, to within about 0.03 from the k-points and how they are summed.", "In meV per magnetic atom, the energy along a less that along c is made of −0.043 from spin–orbit coupling in second variation with smearing, −0.002 from removing the smearing and +0.000 from the dipolar fields between the atoms (without a sample's shape). Half the change in each element's spin–orbit energy is Mn +0.003, Fe −0.047, B +0.000, P +0.002. That splits what two elements cause together equally between them, and would add up to the first part if second order were exact.", "Orbital moments are means over a site's atoms, projected on orthogonalised (Löwdin) atomic orbitals, in second variation, and positive where parallel to the atom's spin.", "As a magnet it has no easy axis, and so no magnetic hardness.", "The dipolar part is summed over the spin density of the run without spin–orbit coupling. It leaves out each atom's field on itself, taking an atom to be all the points that lie nearest to it. With touching spheres as the atoms, it would be +0.001 meV per magnetic atom, in place of +0.000.", "In its projected form, r²SCAN sees the spin density only along the direction that is being tested, so a tilt of the spins away from that direction has no exchange field. Symmetry lets the spins cant when they lie along some of these directions. The projected form leaves out the energy of that canting, which can exceed the whole anisotropy, and reverse its sign.", "The finest k-mesh has 1,960 points. The directions' energies are summed on it by tetrahedra, which have no smearing but converge more slowly with the k-mesh. The density, the spin and orbital moments and the elements' shares have a Gaussian smearing of 0.1 eV. The PAW data and the cutoff, of 561 eV, are the defaults of the DFT code."]}, "run_times": {"this_property": ["r²SCAN single point (16 atoms, 245 k-points, spin-polarised): 33 s on 4 vCPUs (Intel Xeon).", "NumPy and SciPy, dipolar sum over the spin density: 12 s on 4 vCPUs (Intel Xeon).", "r²SCAN single point with force-theorem magnetic anisotropy, continued from the converged state (16 atoms, 245 k-points, 1,960-point k-mesh for the non-self-consistent bands, spin-polarised): 5.8 min on 4 vCPUs (Intel Xeon).", "Together these used 26 vCPU-minutes."]}}